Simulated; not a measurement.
{"formula": "PuSe2Cl4", "space_group": "P-1", "property": "band gap", "method": {"name": "HSE06, without phonons or spin–orbit coupling", "program": "dft", "known_error": "In our tests HSE06 left no gap in two magnets that are measured to have one of about 1 eV or more."}, "notes": ["The calculation keeps the crystal's symmetry, so it could miss a gap that needs orbitals or charges to order, or atoms to pair.", "The remaining notes are on the crystal's structure and ground state.", "A partly filled 5f shell has several states in r²SCAN, and a calculation can end in one that is up to 0.1 eV per atom above the lowest, with another gap and another ranking of the magnetic orders.", "r²SCAN+rVV10 can give a metal moments that are too large, or that the real one lacks, and can choose the wrong order."], "caution": "The crystal's structure or ground state is in some doubt; see the notes after the results.", "structure": {"cell": {"a": 3.923, "b": 6.928, "c": 8.039, "alpha": 86.14, "beta": 77.74, "gamma": 90.96}, "sites": [["Pu", "1a", 0, 0, 0], ["Se", "2i", 0.2571, 0.4043, 0.4858], ["Cl", "2i", 0.1735, 0.9141, 0.6897], ["Cl", "2i", 0.4613, 0.7402, 0.0708]], "relaxed_in": "r²SCAN+rVV10", "starting_structure": "a calculated one from the Alexandria database"}, "values": {"band_gap_eV": 0.0}, "ground_state": {"method": "r²SCAN+rVV10", "program": "dft", "energy_above_hull_meV_per_atom": 135, "band_gap_eV": 0.0, "band_gap_with_spin_orbit_eV": 0.0, "magnetic_order": "ferromagnetic", "kind_of_order_is_decided_in_this_method": false}, "notes_on_the_results": {"notes": ["Neither spin has a gap at the Fermi level in HSE06.", "The remaining notes are on the crystal's structure and ground state.", "Started from a learned potential's guess instead, DFT relaxes the crystal into another form, with space group P-1 and 28.61 Å³ per atom, which is 25 meV per atom lower, and which the energy above the hull doesn't count.", "The ground state's moments on plutonium are the spins alone, without the orbital moments that spin–orbit coupling brings. The real moments on plutonium, and their order, may be quite different, or they may vanish.", "The magnetic order is undecided, since the lowest states are too close to rank with confidence.", "r²SCAN puts the filled 5f levels of plutonium too high and the empty ones too low, which can close a gap, and then makes its magnetic order unreliable. Such salts are usually insulators, so the real crystal may well have a gap."]}, "run_times": {"this_property": ["HSE06 single point with band energies, 2 runs (7 atoms, 72 k-points, bands at 16 k-points, spin-polarised): 19 to 23 min each on 16 vCPUs (Intel Xeon).", "PBEsol+U single point, 3 runs (7 atoms, 16 k-points, spin-polarised): 22 s to 2.3 min each on 4 vCPUs (Intel Xeon), summing to 4.2 min.", "PBEsol+U search for the lowest filling of the orbitals (7 atoms, 16 k-points, spin-polarised, light settings): 2.8 min on 4 vCPUs (Intel Xeon).", "Together these used 12 vCPU-hours."]}}